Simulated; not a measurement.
{"formula": "Eu2PdSi3", "space_group": "P6/mmm", "property": "phonon spectrum", "method": {"name": "harmonic phonons by finite displacements in r²SCAN", "program": "The DFT code for the forces and phonopy 4.13 for the interpolation, with our own scripts for the force constants and sums", "known_error": "In our tests on crystals that r²SCAN makes magnetic metals, the highest optical frequency at Γ, without any longitudinal shift, was typically 4% from the measured one and at worst 19% (12 crystals), but it gave a stable ferromagnet (hcp Co) a large imaginary mode in two programs."}, "notes": ["The force constants are from frozen waves at 6 distinct wavevectors, on a superlattice that is at least 16 Å across.", "The electrons are smeared by 0.15 eV, which weakens any anomaly that comes from the Fermi surface.", "The sums over the modes are given whether or not the crystal survives to each temperature, and leave out anharmonicity, thermal expansion, the electrons' part and the spins' part.", "The forces are those of its calculated ferrimagnetic order at 0 K.", "The k-points can move a metal's low modes far: in our tests a denser mesh raised one by half in one metal, and made a large imaginary one real in another.", "An instability that the Fermi surface causes between the calculated wavevectors could be missed, as could a weak one to a uniform strain.", "The Debye temperature is that of a Debye spectrum with the same mean frequency, and can lie far from the usual one, which rests on the sound waves.", "The dispersion's lines are in the reciprocal axes of the conventional cell, and run from Γ up to the wave that doubles the primitive cell. A point with * is interpolated, which is least sure for the lowest branches, and can make a real mode imaginary.", "The remaining notes are on the crystal's structure and ground state.", "r²SCAN puts Eu's filled 4f levels too high, which narrows the gap of a compound of divalent Eu or closes it, and its volume can be 5% too small.", "r²SCAN can choose the wrong magnetic order in a metal."], "caution": "The crystal's structure or ground state is in some doubt; see the notes after the results.", "structure": {"cell": {"a": 8.283, "c": 4.321}, "sites": [["Eu", "1a", 0, 0, 0], ["Eu", "3f", 0.5, 0, 0], ["Pd", "2d", "1/3", "2/3", 0.5], ["Si", "6m", 0.1647, 0.3294, 0.5]], "relaxed_in": "r²SCAN", "starting_structure": "a measured one from the Crystallography Open Database"}, "values": {"has_imaginary_modes": false, "highest_frequency_cm-1": 437, "optical_frequencies_at_gamma_cm-1": [82, 82, 88, 89, 89, 96, 98, 100, 100, 100, 116, 116, 116, 120, 120, 172, 172, 180, 184, 184, 185, 194, 233, 233, 276, 276, 340, 366, 393, 393, 418, 418, 430], "frequencies_at_zone_boundary_cm-1": {"M": [58, 60, 61, 62, 82, 84, 88, 89, 92, 93, 93, 98, 106, 110, 118, 125, 132, 132, 173, 177, 180, 185, 185, 192, 197, 225, 231, 276, 279, 320, 364, 383, 387, 423, 424, 434], "L": [66, 69, 74, 83, 87, 90, 94, 96, 97, 98, 100, 104, 105, 109, 113, 115, 129, 137, 176, 176, 176, 177, 185, 190, 195, 230, 230, 280, 280, 317, 363, 380, 383, 420, 422, 437], "A": [67, 69, 69, 86, 86, 90, 95, 95, 96, 96, 98, 98, 98, 103, 109, 117, 117, 118, 177, 178, 178, 180, 184, 184, 187, 229, 229, 279, 279, 331, 366, 389, 389, 413, 413, 433]}, "dispersion_cm-1": {"(ζ, 0, 0)": {"ζ = 0": [0, 0, 0, 82, 82, 88, 89, 89, 96, 98, 100, 100, 100, 116, 116, 116, 120, 120, 172, 172, 180, 184, 184, 185, 194, 233, 233, 276, 276, 340, 366, 393, 393, 418, 418, 430], "ζ = 1/4*": [31, 35, 57, 77, 80, 83, 86, 89, 95, 96, 99, 99, 101, 114, 117, 122, 123, 126, 174, 174, 181, 183, 185, 190, 194, 229, 232, 276, 277, 330, 365, 388, 390, 421, 422, 432], "ζ = 1/2": [58, 60, 61, 62, 82, 84, 88, 89, 92, 93, 93, 98, 106, 110, 118, 125, 132, 132, 173, 177, 180, 185, 185, 192, 197, 225, 231, 276, 279, 320, 364, 383, 387, 423, 424, 434]}, "(ζ, ζ, 0)": {"ζ = 0": [0, 0, 0, 82, 82, 88, 89, 89, 96, 98, 100, 100, 100, 116, 116, 116, 120, 120, 172, 172, 180, 184, 184, 185, 194, 233, 233, 276, 276, 340, 366, 393, 393, 418, 418, 430], "ζ = 1/3*": [64, 66, 66, 70, 73, 73, 88, 88, 92, 97, 97, 99, 107, 107, 125, 125, 128, 133, 176, 176, 178, 185, 189, 189, 198, 227, 227, 278, 278, 317, 364, 384, 384, 424, 424, 434], "ζ = 1/2": [58, 60, 61, 62, 82, 84, 88, 89, 92, 93, 93, 98, 106, 110, 118, 125, 132, 132, 173, 177, 180, 185, 185, 192, 197, 225, 231, 276, 279, 320, 364, 383, 387, 423, 424, 434]}, "(0, 0, ζ)": {"ζ = 0": [0, 0, 0, 82, 82, 88, 89, 89, 96, 98, 100, 100, 100, 116, 116, 116, 120, 120, 172, 172, 180, 184, 184, 185, 194, 233, 233, 276, 276, 340, 366, 393, 393, 418, 418, 430], "ζ = 1/4": [48, 48, 68, 80, 82, 82, 89, 92, 92, 93, 93, 103, 107, 113, 113, 114, 117, 117, 176, 176, 178, 178, 178, 186, 192, 230, 230, 277, 277, 336, 366, 391, 391, 416, 416, 431], "ζ = 1/2": [67, 69, 69, 86, 86, 90, 95, 95, 96, 96, 98, 98, 98, 103, 109, 117, 117, 118, 177, 178, 178, 180, 184, 184, 187, 229, 229, 279, 279, 331, 366, 389, 389, 413, 413, 433]}}, "density_of_states": {"bin_width_cm-1": 25, "percent_of_modes": [0, 1, 8, 22, 15, 4, 4, 16, 0, 6, 0, 6, 2, 1, 3, 6, 6, 3]}, "mean_frequency_cm-1": 187, "mean_frequency_by_element_cm-1": {"Eu": 92, "Pd": 124, "Si": 271}, "debye_temperature_of_the_mean_frequency_K": 359, "widest_gap_cm-1": 42, "branch_groups": [{"branches": 18, "range_cm-1": [0, 138], "kinetic_energy_percent": {"Eu": 64, "Pd": 30}}, {"branches": 7, "range_cm-1": [170, 198], "kinetic_energy_percent": {"Si": 95}}, {"branches": 2, "range_cm-1": [225, 233], "kinetic_energy_percent": {"Si": 85, "Pd": 12}}, {"branches": 2, "range_cm-1": [275, 280], "kinetic_energy_percent": {"Si": 90}}, {"branches": 1, "range_cm-1": [315, 340], "kinetic_energy_percent": {"Si": 95}}, {"branches": 1, "range_cm-1": [363, 366], "kinetic_energy_percent": {"Si": 96}}, {"branches": 2, "range_cm-1": [380, 393], "kinetic_energy_percent": {"Si": 98}}, {"branches": 3, "range_cm-1": [413, 437], "kinetic_energy_percent": {"Si": 100}}], "zero_point_energy_meV_per_atom": 34.8, "vibrational_free_energy_meV_per_atom": {"50 K": 34, "100 K": 30, "200 K": 11, "298 K": -19, "600 K": -151, "1000 K": -386}, "vibrational_entropy_J_per_K_mol_atoms": {"50 K": 3.8, "100 K": 11.8, "200 K": 24.4, "298 K": 33.2, "600 K": 49.8, "1000 K": 62.4}, "isochoric_heat_capacity_J_per_K_mol_atoms": {"50 K": 7.8, "100 K": 15.1, "200 K": 20.9, "298 K": 22.9, "600 K": 24.4, "1000 K": 24.7}, "isochoric_specific_heat_at_298_K_J_per_g_K": 0.278, "mean_on_site_force_constant_N_per_m": {"Eu": 83, "Pd": 115, "Si": 140}, "rms_displacement_along_one_axis_at_298_K_Å": {"Eu": 0.085, "Pd": 0.083, "Si": 0.085}, "rms_displacement_along_one_axis_at_0_K_Å": {"Eu": 0.036, "Pd": 0.038, "Si": 0.052}, "rms_displacement_by_axis_at_298_K_Å": {"Eu": {"c": 0.082, "perpendicular to c": 0.086}, "Pd": {"c": 0.099, "perpendicular to c": 0.073}, "Si": {"c": 0.105, "perpendicular to c": 0.072}}}, "ground_state": {"method": "r²SCAN", "program": "dft", "energy_above_hull_meV_per_atom": 0, "magnetic_order": "ferrimagnetic"}, "notes_on_the_results": {"notes": ["The zone's boundary is listed only where a wave doubles the cell. The softest mode there has 69% of its kinetic energy on Eu, 16% on Si and 15% on Pd, and moves the atoms mostly along c. Eu moves furthest.", "The remaining notes are on the crystal's structure and ground state.", "Learned potentials relaxed some other structures of this formula and put them higher, and DFT didn't calculate them, so one may still be lower."]}, "run_times": {"this_property": ["r²SCAN single point, 33 runs (spin-polarised): from 58 s (12 atoms, 432 k-points) to 19 min (48 atoms, 108 k-points) on 16 vCPUs, summing to 3.8 h.", "phonopy, phonon spectrum and thermal properties from given force constants (12 atoms): 1 s on 4 vCPUs (AMD EPYC).", "phonopy, phonon density of states from given force constants (12 atoms): 2 s on 4 vCPUs (AMD EPYC).", "phonopy, phonon dispersion from given force constants (12 atoms): 1 s on 4 vCPUs (AMD EPYC).", "Together these used 60 vCPU-hours."]}}